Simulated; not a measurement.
{"formula": "LiH", "space_group": "Fm-3m", "property": "the optical frequencies, with the atoms that move in each", "method": {"name": "lattice dynamics at Γ, starting from the crystal as relaxed in optB88-vdW", "program": "VASP 6.6.1", "run_in": "optB88-vdW", "as_run": ["VASP calculated the vibrations at Γ from displacements in optB88-vdW, for the relaxed crystal."], "in_general": "The harmonic frequencies at the zone centre of the primitive cell are calculated in the ground state's own method and magnetic order, for a metal or an insulator. They leave out the longitudinal shift, anharmonicity and the rest of the zone, so they can't show that a crystal is stable. Against 15 or more crystals' measurements, r²SCAN's and HSE06's highest frequency was typically 2 or 3% off, more if soft. Our DFT code gives the force constants, or VASP the forces on displaced atoms, from which our own scripts take them. The scripts impose the crystal's symmetry and the acoustic sum rule, and find the modes."}, "notes": ["VASP calculated the vibrations at Γ from displacements in optB88-vdW, for the relaxed crystal."], "structure": {"cell": {"a": 4.003}, "sites": [["Li", "4a", 0, 0, 0], ["H", "4b", 0.5, 0.5, 0.5]], "relaxed_in": "optB88-vdW", "starting_structure": "a measured one, of the deuterated compound, from the Crystallography Open Database"}, "values": {"lowest_optical_vibration_at_Γ_in_cm⁻¹": 569, "highest_vibration_at_Γ_without_the_longitudinal_shift_in_cm⁻¹": 569}, "notes_on_the_results": {"notes": ["Optical vibrations at Γ in cm⁻¹: 569 (×3). Its kinetic energy is 87% H and 13% Li. In a polar crystal these are the transverse frequencies.", "Each element's frequency in cm⁻¹, if one of its atoms moved in every primitive cell, all in step, with the other atoms held, as a root mean square over sites and directions: Li 203 and H 532. That leaves out the forces between an atom and its own copies, the nearest 2.8 Å away, so an atom that moved alone could be far faster. The root mean square of all the frequencies at Γ, with the three acoustic ones as zero, is 402 cm⁻¹."]}, "run_times": {"this_calculation": ["VASP, optB88-vdW forces in one displaced cell for Γ phonons, 2 runs (2 atoms, 8×8×8 k-mesh): 7 s each on 16 vCPUs (AMD EPYC)."]}}